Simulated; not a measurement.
{"formula": "Rb2NiPd2S4", "space_group": "Fmmm", "property": "relaxed structure and formation energy", "method": {"name": "r²SCAN", "program": "dft", "known_error": "On compounds other than oxides and halides in our tests, it missed measured formation enthalpies by 0.06 eV per atom and volumes by 1.6% on average. Its competing phases and elements may have used any of our builds. Put on one zero, their energies agreed within 0.13 meV per atom in nine of ten, but about one magnetic run in fifty ended in another state."}, "notes": ["A learned potential took the relaxation's first steps, and DFT finished it. No distortion of lower symmetry was looked for, except any that an order of spins or orbitals brings, so the crystal may be unstable against one.", "The hull is built from a list of measured and predicted phases of these elements, in the same method. Most of those were relaxed by a learned potential and then loosely by DFT, which in a few left the potential's cell as it was.", "In our tests the cohesive energies of 22 transition metals missed by 0.4 eV per atom on average, and a compound carries its elements' errors in proportion.", "Our list of phases has no other structure of this formula, so none was compared.", "The gap in r²SCAN is typically 20 to 30% too narrow, by our tests."], "values": {"formation_energy_eV_per_atom": -0.872, "energy_above_hull_meV_per_atom": 0, "cohesive_energy_eV_per_atom": 3.78, "band_gap_eV": 1.19, "gap_is_direct": false, "least_direct_gap_eV": 1.29, "density_g_per_cm3": 4.33, "volume_Å3_per_atom": 24.31, "magnetic_order": "none", "dimensions_of_bonding": 3, "is_polar": false, "nearest_neighbours_Å": {"Ni–S": 2.21, "Pd–S": 2.36, "Rb–S": 3.54}, "neighbours": {"Rb": "8 S (2 at 3.54, 2 at 3.55 and 4 at 3.60 Å)", "Ni": "4 S at 2.21 Å [NiS₄ square, angles 85 to 95°]", "Pd": "4 S at 2.36 Å [PdS₄ square, angles 79 to 101°]", "S": "1 Ni at 2.21 Å, 2 Pd at 2.36 Å and 4 Rb (1 at 3.54, 1 at 3.55 and 2 at 3.60 Å)"}, "shortest_distances_of_other_pairs_Å": {"Ni–Pd": 2.99, "Pd–Pd": 3.14, "Rb–Pd": 3.7, "Rb–Ni": 3.82}, "lowest_mixture_of_other_formulas": [{"formula": "Rb2Pd3S4", "space_group": "Fmmm", "share_of_atoms": 0.667, "formation_energy_eV_per_atom": -0.862, "structure_is_from": "the Materials Project"}, {"formula": "Rb2Ni3S4", "space_group": "Fmmm", "share_of_atoms": 0.333, "formation_energy_eV_per_atom": -0.878, "structure_is_from": "the Materials Project"}], "energy_above_that_mixture_meV_per_atom": -4}, "structure": {"cell": {"a": 6.288, "b": 10.194, "c": 13.655}, "sites": [["Rb", "8i", 0, 0, 0.3406], ["Ni", "4a", 0, 0, 0], ["Pd", "8e", 0.25, 0.25, 0], ["S", "16m", 0, 0.1595, 0.1093]], "relaxed_in": "r²SCAN", "before_relaxation": {"source": "a calculated one from the Open Quantum Materials Database", "space_group": "Fmmm", "cell": {"a": 6.331, "b": 10.322, "c": 13.695}, "sites": [["Rb", "8i", 0, 0, 0.3421], ["Ni", "4a", 0, 0, 0], ["Pd", "8e", 0.25, 0.25, 0], ["S", "16m", 0, 0.1585, 0.109]]}}, "notes_on_the_results": {"notes": ["Through its 4 S, Ni shares edges with 4 Pd. Through its 4 S, Pd shares edges with 2 Ni and 2 Pd. That count leaves out Rb.", "The formation energy is relative to bcc Rb, ferromagnetic fcc Ni, fcc Pd (ferromagnetic in r²SCAN, unlike the real metal; the moments lower that metal by about 10 meV per Pd atom) and orthorhombic S₈.", "The relaxed crystal is itself among the listed phases, one from OQMD.", "No moments survive from a start with parallel spins.", "The band gap is indirect, from a point near k = (0.59, 0, 0) to a point near k = (0.41, 0.01, 1). The least direct gap lies at a point near k = (0.42, 0.01, 1). Here k is in the reciprocal axes of the conventional cell."]}, "run_times": {"relaxation_and_ground_state": ["The learned potential PET-OMat, first guess at the structure, which DFT may not use (9 atoms): 9 s on 4 vCPUs (AMD EPYC).", "r²SCAN single point, 2 runs (9 atoms): 11 s (192 k-points) and 13 s (48 k-points, spin-polarised) on 4 vCPUs.", "r²SCAN relaxation (9 atoms, 48 k-points, 6 steps): 12 s on 4 vCPUs (AMD EPYC).", "r²SCAN single point with band energies, 3 runs (9 atoms, 48 k-points): from 9 s (bands at 17 k-points) to 20 s (bands at 74 k-points) on 4 vCPUs, summing to 38 s.", "Together these used 5.5 vCPU-minutes."]}}